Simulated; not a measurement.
{"formula": "SnS2", "space_group": "P-3m1", "property": "core-level binding energy in X-ray photoemission", "of": {"line": "Sn 3d5/2"}, "method": {"name": "HSE06 without the valence electrons' spin–orbit coupling, with a core electron taken out of one atom in a supercell of 54 atoms, and the valence electrons relaxed (ΔSCF)", "program": "dft", "known_error": "In our tests without moments, this calculation in HSE06 put 15 measured lines of elements past Ti too low by 0.4 to 2.8 eV, so only differences between one element's crystals should be set against measurements."}, "notes": ["The hole leaves the supercell charged. The DFT code adds 0.28 eV for its periodic images, with the electrons' permittivity of 5.2 to 7.5 that it gives in r²SCAN.", "Counted from the valence band's top, an energy tells as much of that top as of the atom's charge, and a spectrum that is counted from the Fermi level would lie higher.", "The energies are the calculation's own, with no measured line to set their scale. In the supercell, the DFT code's search for a lower state of the electrons was off. Satellites, vibrations and surfaces are left out.", "The remaining notes are on the crystal's structure and ground state.", "The gap in r²SCAN+rVV10 is typically 20 to 30% too narrow, by our tests."], "structure": {"cell": {"a": 3.661, "c": 5.965}, "sites": [["Sn", "1a", 0, 0, 0], ["S", "2d", "1/3", "2/3", 0.2455]], "relaxed_in": "r²SCAN+rVV10", "starting_structure": "a measured one from the Crystallography Open Database"}, "values": {"binding_energy_from_the_valence_band_top_eV": 482.19, "counted_from": "the valence band's top"}, "ground_state": {"method": "r²SCAN+rVV10", "program": "dft", "energy_above_hull_meV_per_atom": 0, "magnetic_order": "none"}, "notes_on_the_results": {"notes": ["The same calculation in plain r²SCAN gives 484.99 eV. Part of that difference is the core's own, and alike in all of the element's crystals."]}, "run_times": {"this_property": ["HSE06 single point (3 atoms, 196 k-points): 8 s on 16 vCPUs (AMD EPYC).", "r²SCAN DFPT permittivity and Born charges with their ground state (3 atoms, 288 k-points, 288-point k-mesh for the field's response in a reduced basis): 85 s on 4 vCPUs (Intel Xeon).", "pydefect, image-charge correction: 1 s on 4 vCPUs (AMD EPYC).", "HSE06 ΔSCF core-level binding energy from a ground state and a spin-polarised core-hole run (54 atoms, 9 k-points): 16 min on 32 vCPUs (Intel Xeon).", "r²SCAN+rVV10 single point (3 atoms, 162 k-points): 5 s on 4 vCPUs (Intel Xeon).", "r²SCAN single point (3 atoms, 162 k-points): 4 s on 4 vCPUs (Intel Xeon).", "r²SCAN ΔSCF core-level binding energy from a ground state and a spin-polarised core-hole run (54 atoms, 9 k-points): 33 s on 16 vCPUs (Intel Xeon).", "Together these used 8.7 vCPU-hours."]}}